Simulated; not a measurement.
{"title": "A matched pair for the selective deposition of Ru: RuCpEt(CO)₂, with BuSH as the inhibitor, on Ru(0001) and on SiOCH", "precursor": "RuCpEt(CO)₂ [dicarbonyl(cyclopentadienyl)(ethyl)ruthenium]", "inhibitor": "BuSH [butanethiol]", "co-reactant": "H₂ [hydrogen]", "series": ["Selective deposition: each precursor, after BuSH [butanethiol], on two surfaces. The first is bare Ru(0001), and the second is methylated amorphous SiO₂ (a model of SiOCH), with 2.8 Si–CH₃ and 1.4 OH per nm²", "Selective deposition: RuCpEt(CO)₂ [dicarbonyl(cyclopentadienyl)(ethyl)ruthenium], after each inhibitor, on two surfaces. The first is bare Ru(0001), and the second is methylated amorphous SiO₂ (a model of SiOCH), with 2.8 Si–CH₃ and 1.4 OH per nm²"], "method": "Plane-wave PAW DFT, on periodic slabs. Learned potentials quenched any glass and proposed the poses and paths, and r²SCAN+rVV10 refined the lowest, so it gives the structures, bond lengths and charges. The other functionals' energies are single points on those structures, with hybrids only where the slab has a gap. A lower pose or path may exist, and only a few sorts of first reaction were searched. On a layer those were up to three sorts at what is left of the surface, and one attack on the inhibitor.", "known_errors": "Such calculations failed our test of whether they predict a measured selectivity. A kinetic rule, which we fixed beforehand, turned their energies into a call of growth on one surface, on the other, or with no selectivity. It was right for 22 of 50 published cases (44%), where always saying “no selectivity” is right for 25. Of the 25 selective cases it got 6 and had 3 backwards, and it called 9 of the other 25 selective. Where all the functionals agreed it was right for 19 of 38. On 24 further cases it got 11, as does that same guess. This tests the slabs, the energies and that rule together, and says nothing of any one energy's accuracy. The simpler comparisons of rates that are given here weren't tested themselves, and neither they nor the methods' agreement should be read as a forecast of whether or where a film grows. Each surface is one small, ideal patch, which is taken to stay as it is. A rate is that of the most reactive site that was found, however scarce, so a face with few such sites can seem as reactive as one with many. Steps, grain boundaries, dirt, later reactions, the precursor's decomposition in the gas and the growth of nuclei are left out, so a ratio of first steps' rates isn't a film's selectivity. This method's transition states missed our check against measurements: r²SCAN+rVV10 put 18 of 19, mostly of small molecules on silicon and metals, lower against the gas than experiments do, and was off by 0.38 eV on average (76% of their mean size, or 3.7 decades in a rate at 250 °C), and rev-vdW-DF2 by 0.30 eV (59%). A second check judged r²SCAN+rVV10's mean errors by pass marks that we fixed beforehand. Its measurements are mostly of small molecules, and its desorptions mostly of weakly bound ones, near 200 K. The 55 free-energy barriers to desorption from metals were 22% off, mostly too high, which passes, but is no better than guessing one value for all (rev-vdW-DF2 was 30% off, mostly too low, and misses). Without Au and Ag r²SCAN+rVV10's error is 32%, which would miss. The 31 on bare oxides and graphite were 18% off, which passes (rev-vdW-DF2 was 29% off, and misses). The 20 prefactors of desorption were 1.5 decades off, mostly too high, which only just passes, but is no better than guessing one value for all. The 16 free-energy barriers to a first reaction on metals were 26% off, mostly too low, which misses (rev-vdW-DF2 was 26% off, mostly too low, and misses). The 14 free-energy barriers to a layer's decomposition on metals were 51% off, mostly too high, which misses, and is no better than guessing one value for all (rev-vdW-DF2 was 50% off, and misses). The worst was four times too high, in a perfect layer that left its fragments no free site, and 3 more layers gave no value. The 10 chances that a precursor reacts at a collision were 4.2 decades off, too high in 8, which misses, and is no better than guessing one value for all (rev-vdW-DF2 was 4.0 decades off, too high in 8, and misses). About half of those references are our estimates from the dose that saturates a face, whereas the calculation is for its best site. The 12 chances that H₂ or CH₄ reacts at a collision with a metal were 1.6 decades off, too high in 12, which passes (rev-vdW-DF2 was 1.0 decades off, too high in 10, and passes). The 43 full layers' densities were 27% off, which misses. On metals the outcome was right for 42 of 43 molecules that react on heating, and 18 of 27 that leave whole, which misses. Another 5 of its slowest cases hadn't ended. No rate was checked for a precursor of Mo, Ru or Hf, on a native oxide, or for any precursor on a layer. The SiOCH slab may not be in its lowest form. ", "definitions": "Energies are electronic ones, in eV, with no zero-point term. A binding energy, a top and a reaction energy count from the surface and the molecule apart, and are negative where they lie lower. A reaction's top is its highest saddle, or what stands in for one, and its products may lie higher still. Its barrier is that top above the whole molecule's bound state, as it's given. No barrier was searched between that state and the gas or a path's start, so the desorption barrier is taken as the binding's size. A reaction's values are those of the site where its path was followed, and its product may lie lower at another. A table of the fastest reaction's rates takes each method's own fastest at each temperature. But on a layer each reaction's way in from the gas was followed too, and gives the top where it's the harder step. A layer's loss counts from the intact layer, with any co-reactant apart. It's that of one of the better-held molecules, so a weaker one may go sooner, and the last ones later. A method that has no value for it is given r²SCAN+rVV10's in the fates. Those and the uptakes are a freshly dosed layer's, before any co-reactant. A star marks what is bound to the surface, and ·H a molecule or ligand that has taken up a hydrogen.", "rates": {"about": "Rates are by transition-state theory, from each named method's energies on r²SCAN+rVV10's structures, with a value for each temperature. The spread is the range of the methods' logarithms. rev-vdW-DF2 and optB88-vdW are close kin, so their agreement shows little. Gases are ideal, with their translation, rigid rotation, symmetry number and spin. Calculated vibrations are r²SCAN+rVV10's harmonic ones, of the whole molecule and of the surface's light atoms that it engages. A small imaginary one counts as real, and any under 50 cm⁻¹ is raised to that. Estimated vibrations come from a rule of ours, which turns a gas's rigid motions into soft vibrations and is fitted to calculated ones, so their prefactors are only typical ones. On 919 calculated states, most of them outside that fit, it misses the free energy's thermal part by 12% on average (about 13-fold in a rate at 280 °C), and by far more with bulky ligands, so it's shifted to match a like calculated state where there is one. For a bulky precursor that is bonded or reacting on an insulator's layer, that shift instead comes from fits of ours to how tightly its structure is held, made on about 4,000 calculated states. With each face left out in turn, they miss those states' thermal part by 5% on average (about threefold in a rate at 250 °C). They're less sure in the most crowded states, and at a top that is no saddle. On a conductor's layer the same fits are used, and are less sure, since they were made on insulators. They're corrected there by half of their mean miss on the clean face, for that precursor or else for others. Every site is taken to cover 0.2 nm², to match the calculated one, to ignore its neighbours and to trap each molecule that strikes it while it's empty. Desorption follows from that by detailed balance. “At once” marks a constant over kT/h, about 10¹³ s⁻¹, where this theory fails and no spread is given. A reaction's rate is how fast an unreacted site is converted for good, if that were its only reaction. A product can fall back until its by-product leaves, or until a further step uses it up, which is assumed to take a second. Only the time that a site spends unreacted is counted, so a rate can exceed that step's. A layer's group that leaves as a molecule counts as lost only once it's in the gas. An H atom that splits off an arriving molecule on a metal is assumed not to return. The rate includes the wait for a molecule, so it can't exceed the collisions, and methods that all reach that limit may still differ on the barrier. Tunnelling, other conformers and a weakly bound molecule's free gliding are left out, so the spread isn't the whole error. These are single steps on an ideal face, and not rates of growth.", "celsius": [150, 250, 350], "pressures_Pa": {"precursor": 10, "inhibitor": 100, "co-reactant": 100}}, "surfaces": {"Ru(0001)": {"is": "bare Ru(0001)", "work_function_eV": {"r²SCAN+rVV10": 5.15}}, "SiOCH": {"is": "methylated amorphous SiO₂ (a model of SiOCH), with 2.8 Si–CH₃ and 1.4 OH per nm²", "note": "This is one patch of 1.5 nm² of one glass, whose sites differ from each other and from other patches'. It has strained small rings, and hollows about 5 Å deep. Its methyls are all on top, where a real low-k film also has them inside, and often pores.", "slab's_band_edges_from_the_vacuum_eV": {"r²SCAN+rVV10": {"highest_filled": -7.73, "lowest_empty": -1.43}, "HSE06-D3(BJ)": {"highest_filled": -8.57, "lowest_empty": -1.24}}}}, "precursor_on_the_clean_surfaces": {"Ru(0001)": {"cell": "1.01 nm², 64 atoms before the gas, 3×3 k-points and 540 eV", "whole_molecule": {"held_by": "5 bonds between its C and the face's Ru, 2 bonds between its O and the face's Ru and 3 bonds between its Ru and the face's Ru", "shortest_distances_Å": {"its C to the face's Ru": 2.04, "its O to the face's Ru": 2.13, "its Ru to the face's Ru": 2.79}, "its_most_stretched_bond": "C–O, by 9%", "bader_charge_of_the_bound_molecule_e": -0.93, "binding_energy_eV": {"r²SCAN+rVV10": -3.23, "rev-vdW-DF2": -2.72, "optB88-vdW": -2.55, "spread": "0.68 eV (21%)"}, "vibrations": "calculated", "desorption": {"log10_prefactor_per_second_at_250_C": 19.8, "log10_rate_constant_per_second": {"r²SCAN+rVV10": [-18.4, -11.1, -6.1], "rev-vdW-DF2": [-12.3, -6.1, -2.0], "optB88-vdW": [-10.3, -4.5, -0.6], "spread": [8.1, 6.6, 5.5]}}}, "fastest_reaction_by_r²SCAN+rVV10_at_250_C": {"equation": "RuCpEt(CO)₂ → C₉H₉O₂Ru* + H*, by C–H scission", "doubts": ["Some of these results are doubtful; see the notes after them."], "sort": "scission of one of its C–H bonds", "lengths_at_its_top_Å": {"C–H, parting": 1.43}, "bader_charge_of_the_gas's_atoms_at_its_end_e": -1.42, "reaction_energy_eV": {"r²SCAN+rVV10": -3.64, "rev-vdW-DF2": -3.07, "optB88-vdW": -2.77, "spread": "0.87 eV (24%)"}, "vibrations": "calculated and estimated", "log10_prefactor_per_second_at_250_C": 12.9, "notes_on_the_results": {"doubts": ["Another proposed path, which might be lower, came to nothing in DFT."]}}, "other_reactions": [{"equation": "RuCpEt(CO)₂ → Ru(C₅H₅)Et(CO)* + CO*", "doubts": ["Some of these results are doubtful; see the notes after them."], "r²SCAN+rVV10": {"reaction_energy_eV": -3.89}, "notes_on_the_results": {"doubts": ["Its reaction energy is that of a lower form of the product, to which no way was calculated."]}}]}, "SiOCH": {"cell": "1.45 nm², 109 atoms before the gas, 1×1 k-points and 540 eV", "doubts": ["Some of these results are doubtful; see the notes after them."], "whole_molecule": {"held_by": "1 hydrogen bond between its O and the face's H", "shortest_distances_Å": {"its O to the face's H": 1.98}, "bader_charge_of_the_bound_molecule_e": 0.0, "binding_energy_eV": {"r²SCAN+rVV10": -0.77, "rev-vdW-DF2": -0.7, "optB88-vdW": -0.99, "HSE06-D3(BJ)": -0.85, "ωB97M-V": -0.78, "spread": "0.29 eV (38%)"}, "vibrations": "calculated", "desorption": {"log10_prefactor_per_second_at_250_C": 18.4, "log10_rate_constant_per_second": {"r²SCAN+rVV10": [10.6, 12.1, 13.1], "rev-vdW-DF2": [11.4, 12.8, "at once"], "optB88-vdW": [8.0, 10.0, 11.3], "HSE06-D3(BJ)": [9.6, 11.3, 12.4], "ωB97M-V": [10.4, 12.0, 13.0], "spread": [3.4, 2.8, null]}}}, "fastest_reaction_by_r²SCAN+rVV10_at_250_C": {"equation": "O–H* + RuCpEt(CO)₂ → O–RuEt(CO)₂* + CpH", "sort": "exchange of its C₅H₅ with the face's O–H", "lengths_at_its_top_Å": {"O–H, parting": 1.29, "H–C, forming": 1.33, "Ru–O, forming": 2.11}, "reaction_energy_with_the_by_product_in_the_gas_eV": {"r²SCAN+rVV10": 1.24, "rev-vdW-DF2": 1.18, "optB88-vdW": 0.94, "HSE06-D3(BJ)": 1.18, "ωB97M-V": 1.43, "spread": "0.49 eV (40%)"}, "desorption_barrier_of_the_by_product_eV": {"r²SCAN+rVV10": 1.05, "rev-vdW-DF2": 0.92, "optB88-vdW": 1.09, "HSE06-D3(BJ)": 1.02, "ωB97M-V": 1.12, "spread": "0.20 eV (19%)"}, "vibrations": "calculated", "log10_prefactor_per_second_at_250_C": 12.8}, "other_reactions": [{"equation": "O–H* + RuCpEt(CO)₂ → O–Ru(C₅H₅)(CO)₂* + C₂H₆", "doubts": ["Some of these results are doubtful; see the notes after them."], "r²SCAN+rVV10": {"reaction_energy_with_the_by_product_in_the_gas_eV": -0.51}, "notes_on_the_results": {"doubts": ["Another proposed path, which might be lower, came to nothing in DFT."]}}, {"equation": "RuCpEt(CO)₂ → Ru(C₅H₅)Et(CO)* + CO", "r²SCAN+rVV10": {"reaction_energy_with_the_by_product_in_the_gas_eV": 1.57}}], "notes_on_the_results": {"doubts": ["D3's coefficients for Ru switch near these structures, by a step of about 0.09 eV for each such atom, so HSE06-D3(BJ)'s values are less sure."]}}}, "inhibitor_on_the_clean_surfaces": {"Ru(0001)": {"cell": "1.01 nm², 64 atoms before the gas, 3×3 k-points and 510 eV", "whole_molecule": {"held_by": "2 bonds between its S and the face's Ru", "shortest_distances_Å": {"its S to the face's Ru": 2.3}, "bader_charge_of_the_bound_molecule_e": -0.01, "binding_energy_eV": {"r²SCAN+rVV10": -2.08, "rev-vdW-DF2": -1.77, "optB88-vdW": -1.71, "spread": "0.37 eV (18%)"}, "vibrations": "calculated", "desorption": {"log10_prefactor_per_second_at_250_C": 18.3, "log10_rate_constant_per_second": {"r²SCAN+rVV10": [-5.8, -1.2, 1.9], "rev-vdW-DF2": [-2.1, 1.8, 4.5], "optB88-vdW": [-1.4, 2.4, 4.9], "spread": [4.4, 3.6, 3.0]}}}, "fastest_reaction_by_r²SCAN+rVV10_at_250_C": {"equation": "BuSH → SBu* + H*, by S–H scission", "sort": "scission of its S–H bond", "lengths_at_its_top_Å": {"S–H, parting": 1.4}, "bader_charge_of_the_gas's_atoms_at_its_end_e": -0.54, "reaction_energy_eV": {"r²SCAN+rVV10": -3.55, "rev-vdW-DF2": -3.14, "optB88-vdW": -3.02, "spread": "0.53 eV (15%)"}, "vibrations": "calculated", "log10_prefactor_per_second_at_250_C": 12.3}, "other_reactions": [{"equation": "BuSH → C₄H₉S* + H*, by C–H scission", "doubts": ["Some of these results are doubtful; see the notes after them."], "r²SCAN+rVV10": {"reaction_energy_eV": -2.51}, "notes_on_the_results": {"doubts": ["Its reaction energy is that of a lower form of the product, to which no way was calculated."]}}]}, "SiOCH": {"cell": "1.45 nm², 109 atoms before the gas, 1×1 k-points and 540 eV", "whole_molecule": {"held_by": "1 hydrogen bond between its S and the face's H and 1 hydrogen bond between its H and the face's O", "shortest_distances_Å": {"its S to the face's H": 2.22, "its H to the face's O": 2.27}, "bader_charge_of_the_bound_molecule_e": 0.06, "binding_energy_eV": {"r²SCAN+rVV10": -0.76, "rev-vdW-DF2": -0.75, "optB88-vdW": -0.96, "HSE06-D3(BJ)": -0.87, "ωB97M-V": -0.77, "spread": "0.21 eV (28%)"}, "vibrations": "calculated", "desorption": {"log10_prefactor_per_second_at_250_C": 16.9, "log10_rate_constant_per_second": {"r²SCAN+rVV10": [9.3, 10.8, 11.7], "rev-vdW-DF2": [9.4, 10.8, 11.8], "optB88-vdW": [6.8, 8.8, 10.1], "HSE06-D3(BJ)": [7.9, 9.6, 10.8], "ωB97M-V": [9.1, 10.6, 11.6], "spread": [2.6, 2.0, 1.7]}}}, "fastest_reaction_by_r²SCAN+rVV10_at_250_C": {"equation": "OH* + BuSH → SBu* + H₂O", "sort": "condensation of its S–H with the face's O–H group", "lengths_at_its_top_Å": {"S–H, parting": 1.76, "Si–O, parting": 1.8, "H–O, forming": 1.11, "Si–S, forming": 2.4}, "reaction_energy_with_the_by_product_in_the_gas_eV": {"r²SCAN+rVV10": 0.29, "rev-vdW-DF2": 0.25, "optB88-vdW": 0.14, "HSE06-D3(BJ)": 0.13, "ωB97M-V": 0.24, "spread": "0.16 eV (55%)"}, "desorption_barrier_of_the_by_product_eV": {"r²SCAN+rVV10": 0.32, "rev-vdW-DF2": 0.26, "optB88-vdW": 0.31, "HSE06-D3(BJ)": 0.26, "ωB97M-V": 0.28, "spread": "0.06 eV (19%)"}, "vibrations": "calculated and estimated", "log10_prefactor_per_second_at_250_C": 11.5}, "other_reactions": [{"equation": "BuSH → SBu* + H*, by S–H scission, opening one of the face's Si–O bonds", "r²SCAN+rVV10": {"reaction_energy_eV": -0.4}, "notes_on_the_results": {"doubts": ["At 250 °C its product mostly falls back."]}}]}}, "inhibitor_layers": {"Ru(0001)": {"form": "a layer of C₄H₉S from BuSH, held by S–Ru bonds (BuSH → C₄H₉S* + ½ H₂)", "molecules_in_the_cell": 9, "molecules_per_nm2": 5.7, "height_Å": 7.7, "bonds_to_the_face": {"S–Ru": {"for_each_molecule": 2.8, "mean_Å": 2.37}}, "share_of_the_face_hidden_from_above": 0.99, "widest_opening_from_above_Å": 0.2, "widest_opening_with_one_missing_Å": 2.3, "energy_of_adding_the_first_eV": {"r²SCAN+rVV10": -2.93, "rev-vdW-DF2": -2.64, "optB88-vdW": -2.6, "spread": "0.33 eV (11%)"}, "loss_by_heat": {"equation": "C₄H₉S* → C₄H₉* + S*", "doubts": ["Some of these results are doubtful; see the notes after them."], "reaction_energy_eV": {"r²SCAN+rVV10": 0.16, "rev-vdW-DF2": 0.11, "optB88-vdW": 0.09, "spread": "0.07 eV (44%)"}, "vibrations": "calculated and estimated", "log10_rate_of_crossing_its_top_per_molecule_per_second": {"r²SCAN+rVV10": [4.7, 6.3, 7.4], "rev-vdW-DF2": [5.4, 6.8, 7.8], "optB88-vdW": [5.0, 6.5, 7.6], "spread": [0.7, 0.5, 0.4]}, "notes_on_the_results": {"doubts": ["By r²SCAN+rVV10 at 250 °C its product mostly falls back, so its rate of crossing is an upper limit on its decomposing by this path.", "In C₄H₉S* → C₄H₉* + S* nothing was followed to the gas. Its products were reached by no joined path, and may still lie far above their lowest places. So the molecule may decompose nearly as fast as it crosses that top.", "Its reaction energy is that of a lower form of the product, to which no way was calculated.", "The layer is crowded, in that its weakest molecule gains 1.0 eV less than a lone one in r²SCAN+rVV10. Any one molecule's loss can relieve that, so a fast loss may only thin the layer.", "Some states of C₄H₉S* → C₄H₈ + SH* were found at another of the layer's molecules than its first path, so the atoms that are listed for those may be a bystander's."]}}, "loss_by_H₂": {"equation": "C₄H₉S* + H₂ → BuSH + H*", "doubts": ["Some of these results are doubtful; see the notes after them."], "note": "In r²SCAN+rVV10 its top is crossed far faster than this, and the rate is set by the escape of what leaves.", "reaction_energy_with_the_by_product_adsorbed_eV": {"r²SCAN+rVV10": 0.46, "rev-vdW-DF2": 0.58, "optB88-vdW": 0.65, "spread": "0.19 eV (41%)"}, "reaction_energy_with_the_by_product_in_the_gas_eV": {"r²SCAN+rVV10": 1.57, "rev-vdW-DF2": 1.49, "optB88-vdW": 1.74, "spread": "0.25 eV (16%)"}, "vibrations": "calculated", "log10_rate_per_molecule_per_second": {"r²SCAN+rVV10": [-9.5, -5.2, -2.9], "rev-vdW-DF2": [-7.8, -4.5, -2.4], "optB88-vdW": [-10.8, -6.9, -4.3], "spread": [3.0, 2.4, 1.9]}, "notes_on_the_results": {"doubts": ["Another proposed path, which might be lower, came to nothing in DFT.", "A stretch of its way has no located saddle, and a higher one may lie there.", "Its saddle is very loose, or another motion's.", "This is of H₂'s binding. No bound state of the whole molecule was found.", "The layer is crowded, in that its weakest molecule gains 1.0 eV less than a lone one in r²SCAN+rVV10. Any one molecule's loss can relieve that, so a fast loss may only thin the layer."]}}}, "SiOCH": {"no_layer": "No layer was built, since by r²SCAN+rVV10 the whole molecule leaves within a second even at 100 °C, and no reaction that was found would leave a lasting product within an hour at 1 kPa and up to 400 °C."}}, "precursor_on_a_full_layer": {"Ru(0001)": {"note": "These take the layer as given, though r²SCAN+rVV10 doesn't show it to stay at 150 or 250 or 350 °C.", "whole_molecule": {"held_by": "no bond or hydrogen bond, going by distances", "shortest_distances_Å": {"its C to an inhibitor's H": 2.7}, "height_of_its_Ru_above_the_undisturbed_layer's_highest_heavy_atom_Å": 3.0, "bader_charge_of_the_bound_molecule_e": 0.0, "binding_energy_eV": {"r²SCAN+rVV10": -0.41, "rev-vdW-DF2": -0.3, "optB88-vdW": -0.49, "spread": "0.19 eV (46%)"}, "vibrations": "estimated", "desorption": {"log10_rate_constant_per_second": {"r²SCAN+rVV10": ["at once", "at once", "at once"], "rev-vdW-DF2": ["at once", "at once", "at once"], "optB88-vdW": ["at once", "at once", "at once"]}}}}}, "precursor_on_a_layer_with_one_molecule_missing": {"Ru(0001)": {"note": "These take the layer as given, though r²SCAN+rVV10 doesn't show it to stay at 150 or 250 or 350 °C.", "whole_molecule": {"held_by": "no bond or hydrogen bond, going by distances", "shortest_distances_Å": {"its H to an inhibitor's H": 2.2}, "height_of_its_Ru_above_the_undisturbed_layer's_highest_heavy_atom_Å": 1.8, "bader_charge_of_the_bound_molecule_e": -0.01, "binding_energy_eV": {"r²SCAN+rVV10": -0.6, "rev-vdW-DF2": -0.53, "optB88-vdW": -0.81, "spread": "0.28 eV (47%)"}, "vibrations": "estimated", "desorption": {"log10_rate_constant_per_second": {"r²SCAN+rVV10": [12.1, "at once", "at once"], "rev-vdW-DF2": [12.9, "at once", "at once"], "optB88-vdW": [9.6, 11.2, 12.3], "spread": [3.3, null, null]}}}, "fastest_reaction_by_r²SCAN+rVV10_at_250_C": {"equation": "RuCpEt(CO)₂ → C₉H₉O₂Ru* + H*, by C–H scission", "doubts": ["Some of these results are doubtful; see the notes after them."], "sort": "scission of one of its C–H bonds", "lengths_at_its_top_Å": {"C–H, parting": 1.37}, "reaction_energy_eV": {"r²SCAN+rVV10": 0.01, "rev-vdW-DF2": 0.42, "optB88-vdW": 0.17, "spread": "0.41 eV"}, "vibrations": "estimated", "log10_prefactor_per_second_at_250_C": 10.4, "notes_on_the_results": {"doubts": ["By r²SCAN+rVV10 at 250 °C its H could return within a second, so its rate holds only if that H is carried off.", "Its saddle wasn't followed down to the reactants and the products."]}}}}, "comparison": {"about": "These are calculated steps on ideal slabs, and no forecast of whether or where a film grows, even where the methods agree. A rule that we built on such steps called 22 of 50 published cases of selective deposition rightly (44%), where always saying “no selectivity” gets 25. What follows comes from the same states as the rates above. The precursor's uptake is how often an empty site gains it for at least a second. Where the bound molecule stays that long, every collision is assumed to count, less any that a calculated saddle before that state turns back. Otherwise it's the collisions times the chance of its likeliest reaction that leaves its central atom there. It has a range where a product can fall back or carry that atom off, or where the whole molecule, if it ignored its neighbours, would fill most sites but leaves within a second, as the further step that uses that state up takes a second or no time. Where r²SCAN+rVV10 has a by-product leave within that second, its calculated exit is the further step, and gives no range. By our own criterion the inhibitor stays where a lone molecule takes the layer's form within 100 s at 100 Pa, and then can't return to the gas within a second. A form that loses an H to a metal, or an acidic one to a bare metallic nitride's N or a metal's adsorbed O (whose hop to the metal is assumed), stays instead unless it's over 0.2 eV uphill in free energy, with that H adsorbed or gone as H₂ at 0.1 Pa, and always where we lack the H's energy. The layer is then taken to be complete, unless heat removes one of its molecules, or takes one over the top of a scission on a metal (other than a β hydrogen's), within a second, which may only thin it, and the precursor then has no rate. Nor has it where a form that wouldn't last crosses such a top, or loses one of two fragments other than H, sooner than it returns to the gas. Otherwise, where no form stays the surface is taken to be clean, though a few molecules may still break there, and where only another form does, whose layer wasn't calculated, the precursor has no rate. A layer is full by our own cut-off on what a further molecule gains, and a missing molecule's site is as it was before the inhibitor came. Further bonds, cross-links and reactions of a molecule's leftover ligands are left out, and only a few sorts of loss were searched. A form that has given off a by-product is assumed not to return, though on a hydroxylated oxide it might, by taking a neighbouring OH's proton.", "the_inhibitor's_fate": {"Ru(0001)": {"r²SCAN+rVV10": ["thins or decomposes", "thins or decomposes", "thins or decomposes"], "rev-vdW-DF2": ["thins or decomposes", "thins or decomposes", "thins or decomposes"], "optB88-vdW": ["thins or decomposes", "thins or decomposes", "thins or decomposes"]}, "SiOCH": {"r²SCAN+rVV10": ["reacts too slowly to stay", "reacts too slowly to stay", "reacts too slowly to stay"], "rev-vdW-DF2": ["reacts too slowly to stay", "reacts too slowly to stay", "reacts too slowly to stay"], "optB88-vdW": ["reacts too slowly to stay", "reacts too slowly to stay", "reacts too slowly to stay"], "HSE06-D3(BJ)": ["reacts too slowly to stay", "reacts too slowly to stay", "reacts too slowly to stay"], "ωB97M-V": ["reacts too slowly to stay", "reacts too slowly to stay", "reacts too slowly to stay"]}}, "log10_of_the_precursor's_uptake_on_Ru(0001)_over_that_on_SiOCH": {"without the inhibitor": {"r²SCAN+rVV10": [15.0, 12.3, 10.4], "rev-vdW-DF2": [14.3, 11.8, 10.4], "optB88-vdW": [11.5, 9.4, 8.1], "spread": [3.5, 2.9, 2.3]}}, "at_250_C": {"the inhibitor": "By r²SCAN+rVV10, on Ru(0001) the inhibitor thins or decomposes, and on SiOCH it reacts too slowly to stay. On Ru(0001) heat breaks up a better-held molecule of the layer in very roughly 10^-6 s (C₄H₉S* → C₄H₉* + S*, +0.2 eV), though its fragments may rejoin. What that leaves can differ from the calculated gap.", "without the inhibitor": "By r²SCAN+rVV10, on Ru(0001) the precursor binds by 3.2 eV and stays, and is assumed to be taken up at every collision, which is an upper limit, as any barrier on its way in is left out. On SiOCH the precursor is taken up by reacting (O–H* + RuCpEt(CO)₂ → O–RuEt(CO)₂* + CpH), at about 10^-8 s⁻¹. Its calculated uptake is at least tenfold faster on Ru(0001) by all 3 methods."}}, "run_times": {"about": "Measured hours of all the calculations that this pair draws on, most of which other records share. A card is a GPU.", "programs": ["dft", "dft", "PET-MAD-S 1.6.0", "dft-python", "simple-dftd3 1.7"], "r²SCAN+rVV10": {"core_hours": 2355.49, "card_hours": 0.31}, "rev-vdW-DF2": {"core_hours": 309.32}, "optB88-vdW": {"core_hours": 355.92}, "HSE06-D3(BJ)": {"core_hours": 0.29, "card_hours": 0.09}, "ωB97M-V": {"core_hours": 0.99, "card_hours": 0.21}, "searches, and other runs": {"core_hours": 965.21, "card_hours": 0.34}}}